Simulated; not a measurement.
{"formula": "Ca3Au3In", "space_group": "C2/m", "property": "plasma frequency and Fermi velocity", "method": {"name": "r²SCAN", "program": "The DFT code and BoltzTraP2 26.3.1", "known_error": "In our tests on 28 metals, its plasma frequencies missed the measured ones by 13% in the median and were mostly too high, most of all in the magnets Fe and FeSn, at 1.7 and 2.6 times the measured."}, "notes": ["BoltzTraP2 interpolated the bands from 3749 irreducible k-points. The sums over the Fermi surface are at 300 K, without spin–orbit coupling. The plasma frequency is Drude's, unscreened. All electrons are taken to have one mean free path λ, which isn't calculated. Correlations that make electrons heavier are left out."], "caution": "The crystal's structure or ground state is in some doubt; see the notes after the results.", "structure": {"cell": {"a": 11.716, "b": 4.294, "c": 14.914, "beta": 109.63}, "sites": [["Ca", "4i", 0.0112, 0, 0.3779], ["Ca", "4i", 0.1109, 0, 0.924], ["Ca", "4i", 0.2366, 0, 0.2236], ["Au", "4i", 0.3755, 0, 0.4537], ["Au", "4i", 0.3865, 0, 0.9243], ["Au", "4i", 0.4864, 0, 0.772], ["In", "4i", 0.2734, 0, 0.6036]], "relaxed_in": "r²SCAN", "starting_structure": "a calculated one from the Alexandria database"}, "values": {"plasma_frequency_eV": 3.48, "rms_fermi_velocity_1e5_m_per_s": 4.88, "resistivity_times_mean_free_path_1e-16_ohm_m2": 21.9, "lowest_plasma_frequency_eV": 2.63, "highest_plasma_frequency_eV": 4.01, "resistivity_times_mean_free_path_along_best_axis_1e-16_ohm_m2": 16.0, "resistivity_times_mean_free_path_along_worst_axis_1e-16_ohm_m2": 34.6}, "ground_state": {"method": "r²SCAN", "program": "dft", "energy_above_hull_meV_per_atom": 66, "magnetic_order": "none"}, "notes_on_the_results": {"notes": ["The plasma frequency is 4.01 eV along b, 3.65 at 4° from [101] and 2.63 at 19° from [10−1], with a root mean square of 3.48. On their own k-mesh, these sums have 0.49 states per eV and atom at the Fermi level.", "The resistivity times λ is 16.0 × 10⁻¹⁶ Ω m² along b, 21.9 at 19° from the normal to the ab plane and 34.6 at 19° from a, with a harmonic mean of 21.9.", "The remaining notes are on the crystal's structure and ground state.", "The crystal lies 66 meV per atom above another structure of this formula, one from the Materials Project in space group Pnma."]}, "run_times": {"this_property": ["r²SCAN single point with band energies, 13 runs (14 atoms, 144 k-points): from 26 s (bands at 82 k-points) to 85 s (bands at 937 k-points) on 16 vCPUs (Intel Xeon), summing to 14 min.", "BoltzTraP2, band interpolation and Boltzmann transport, 4 runs (14 atoms, 8 bands): from 4 s (82 irreducible k-points) to 10 s (1,256 irreducible k-points) on 4 vCPUs (AMD EPYC), summing to 24 s.", "BoltzTraP2, band interpolation and Boltzmann transport (14 atoms, 8 bands, 3,749 irreducible k-points): 34 s on 32 vCPUs (Intel Xeon).", "Together these used 4.0 vCPU-hours."]}}